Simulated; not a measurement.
{"formula": "TlCr2PaO8", "space_group": "C2/m", "property": "Bader charges", "method": {"name": "r²SCAN, with Bader's analysis of the density", "program": "our DFT code", "known_error": "In our tests on over 100 crystals, our DFT code's and VASP's mean charges of an element differed by 0.01 e in the median, and by about 0.3 e at most, in perchlorates, where our DFT code's match a calculation with all the electrons."}, "notes": ["Sites are numbered by element in the order of the structure's list, and are given only where an element's atoms differ by 0.05 e or more.", "A Bader charge is not an oxidation state: in a salt it's usually smaller, and in an alloy it also counts how the atoms share the space.", "Our own script averages the atoms' charges, and gives any maximum of the density on a bond between two like atoms of a non-metal or metalloid to those atoms.", "The values leave out spin–orbit coupling.", "The remaining notes are on the crystal's structure and ground state.", "Few compounds of Pa have been made, so a missing competing phase is likelier than usual.", "r²SCAN can choose the wrong magnetic order, or give one to a crystal that really has none."], "caution": "The crystal's structure or ground state is in some doubt; see the notes after the results.", "values": {"mean_charges_e": {"Tl": 0.87, "Cr": 2.12, "Pa": 3.05, "O": -1.02}, "charges_of_unlike_sites_e": {"O1": -1.07, "O2": -0.81, "O3": -1.1}, "mean_basin_volumes_Å3": {"Tl": 29.9, "Cr": 8.1, "Pa": 16.1, "O": 18.1}}, "structure": {"cell": {"a": 10.07, "b": 5.703, "c": 7.647, "beta": 91.32}, "sites": [["Tl", "2a", 0, 0, 0], ["Cr", "4i", 0.3329, 0, 0.2459], ["Pa", "2c", 0, 0, 0.5], ["O", "4i", 0.1831, 0, 0.3428], ["O", "4i", 0.3328, 0, 0.0377], ["O", "8j", 0.0755, 0.2585, 0.6776]], "relaxed_in": "r²SCAN", "starting_structure": "a calculated one from the Alexandria database"}, "ground_state": {"method": "r²SCAN", "program": "our DFT code", "energy_above_hull_meV_per_atom": 122, "magnetic_order": "ferromagnetic", "kind_of_order_is_decided_in_this_method": false}, "notes_on_the_results": {"notes": ["The basins leave out 6% of the cell, where the density is under 0.001 electrons per bohr³.", "The remaining notes are on the crystal's structure and ground state.", "The crystal's relaxation began in space group P-3m1 with 12 atoms in the primitive cell, and didn't keep that symmetry.", "The magnetic order is undecided, since the lowest states are too close to rank with confidence.", "The gap depends on the order: in r²SCAN and on the same k-points, another state, with opposed spins and no net moment, has a gap that is 0.27 eV wider.", "Without a U, the gap in r²SCAN of a compound with moments on an open d shell can be several times too narrow."]}, "run_times": {"this_property": ["Our DFT code, r²SCAN single point with Bader charges (24 atoms, 90 k-points, spin-polarised): 70 s on 16 vCPUs (Intel Xeon)."]}}